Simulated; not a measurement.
{"formula": "LaTi6O12", "space_group": "Cm", "property": "magnetic ground state among collinear orders", "method": {"name": "r²SCAN+U (U = 1.4 eV on Ti)", "program": "dft", "known_error": "On oxides and halides with a U in our tests, it told rightly whether a magnet has a net moment or is an antiferromagnet in 158 of 184, missed measured ordered moments by 0.3 μB on average, and gave an order to 10 of 11 that really have none. Its competing phases and elements may have used any of our builds. Put on one zero, their energies agreed within 0.13 meV per atom in nine of ten, but about one magnetic run in fifty ended in another state."}, "notes": ["The moments are spins alone, and a site's is that within a sphere whose radius is about 0.4 of its atom's shortest bond.", "A label such as Ti4 counts that element's sites, in the structure's order.", "A U can give moments to a compound with one d electron that really has none, as it does the metal SrVO₃, and VO₂, whose ions really pair.", "With a U, an order of the d orbitals can distort a crystal far more than it really does."], "caution": "Some of these results are doubtful; see the notes after them.", "values": {"magnetic_order": "ferromagnetic", "kind_of_order_is_decided_in_this_method": false, "net_moment_μB_per_formula_unit": 3.0, "magnetisation_T": 0.16, "site_moments_μB": {"Ti4": 0.59, "Ti1": 0.59, "Ti3": 0.47, "Ti2": 0.62, "Ti8": 0.4, "Ti5": 0.34, "Ti7": 0.1, "Ti6": 0.07}, "list_of_orders": [{"order": "spins opposed in none of the Ti5–Ti8 pairs at 3.02 Å, none of the Ti2–Ti8 pairs at 3.03 Å, none of the Ti4–Ti5 pairs at 3.48 Å and all of the Ti1–Ti4 pairs at 5.18 Å", "energy_meV_per_magnetic_atom": -0.4}, {"order": "parallel spins", "energy_meV_per_magnetic_atom": 0}, {"order": "spins opposed in none of the Ti5–Ti8 pairs at 3.02 Å, none of the Ti2–Ti8 pairs at 3.03 Å, all of the Ti4–Ti5 pairs at 3.48 Å and all of the Ti1–Ti4 pairs at 5.18 Å", "energy_meV_per_magnetic_atom": 1.3}]}, "structure": {"cell": {"a": 13.691, "b": 9.012, "c": 9.476, "beta": 130.76}, "sites": [["La", "4b", 0, 0.2352, 0], ["Ti", "2a", 0.1593, 0, 0.8387], ["Ti", "2a", 0.3625, 0, 0.5547], ["Ti", "2a", 0.6489, 0, 0.4782], ["Ti", "2a", 0.8312, 0, 0.1953], ["Ti", "4b", 0.1368, 0.1587, 0.4803], ["Ti", "4b", 0.1611, 0.3306, 0.8273], ["Ti", "4b", 0.342, 0.1671, 0.2064], ["Ti", "4b", 0.3507, 0.3356, 0.5455], ["O", "2a", 0.1349, 0, 0.6169], ["O", "2a", 0.1689, 0, 0.3689], ["O", "2a", 0.209, 0, 0.0878], ["O", "2a", 0.4537, 0, 0.2747], ["O", "2a", 0.5453, 0, 0.7635], ["O", "2a", 0.7876, 0, 0.9486], ["O", "2a", 0.8448, 0, 0.6884], ["O", "2a", 0.8634, 0, 0.4255], ["O", "4b", 0.0397, 0.1774, 0.7705], ["O", "4b", 0.135, 0.3347, 0.6096], ["O", "4b", 0.1552, 0.3273, 0.3499], ["O", "4b", 0.2005, 0.3234, 0.0822], ["O", "4b", 0.2954, 0.1777, 0.9496], ["O", "4b", 0.3351, 0.1761, 0.6762], ["O", "4b", 0.3649, 0.1735, 0.4197], ["O", "4b", 0.4574, 0.3293, 0.2674]], "relaxed_in": "r²SCAN+U (U = 1.4 eV on Ti)", "starting_structure": "a calculated one from the Materials Project"}, "ground_state": {"method": "r²SCAN+U", "program": "dft", "energy_above_hull_meV_per_atom": 62}, "notes_on_the_results": {"notes": ["By their coarse meshes of k-points, the list's energies can be several meV off.", "The crystal's relaxation began in space group C2/m with 38 atoms in the primitive cell, and didn't keep that symmetry.", "Learned potentials relaxed some other structures of this formula and put them higher, and DFT didn't calculate them, so one may still be lower.", "The magnetic order is undecided, since the lowest states are too close to rank with confidence. One of them has opposed spins and no net moment, and the values are for another.", "No state is clearly lower than this one, of those found from 47 collinear starts. The list's distances and energies, per magnetic atom, are from rougher runs with fewer k-points, on the structure relaxed from parallel spins. With the full k-points, and relaxed only where that promised a gain, the best other state lies 0.3 meV per magnetic atom lower. That is so slight that parallel spins are shown by convention. The gap depends on the order: in r²SCAN+U and on the same k-points, another state, with opposed spins and no net moment, has a gap that is 0.05 eV wider. The list leaves out further states, from +1.7 up. The atoms that count as magnetic here are 2/3 of the Ti.", "The electrons with a U may settle in several states, and this is the lowest that a search found in this cell. The orbitals with a U have less symmetry than the starting structure, and the atoms were free to follow."]}}